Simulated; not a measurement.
{"material": "amorphous SiO₂/largely crystalline HfO₂ with an oxide layer of 75% Mo and 25% Pb", "family": "dipole layers between amorphous silica and largely crystalline hafnia", "design": {"dopant": "Mo", "codopant": "Pb", "share": 25}, "added_cations_1e14_per_cm2": {"Mo": 5.44, "Pb": 1.81}, "method": "Learned potentials made this structure. NEP89 quenched the two films, and PET-MAD relaxed them, and then, with every mass set to 25 u, melted the middle of the stack at 5000 K, held it at 3200 K for 4.5 ps, cooled it to 1400 K in 9 ps and then to 100 K, and relaxed it. r²SCAN at 500 eV (PAW, Γ point, dipole correction) then relaxed it for up to 12 steps, towards 0.12 eV/Å. Atoms tagged 0 stayed where the potentials put them, and those tagged 2 moved as one body. The undoped stacks' and crystalline oxides' values were calculated beforehand in the DFT code, with the same PAW files. A threshold shift is the vacuum step of a blank, which is the same stack with a layer of HfO₂, less this stack's.", "check_against_measurements": "This method missed its check: for six elements, differences between mean shifts were 0.32 V off, where 0.25 was allowed and predicting no change gives 0.44. That supports a large change's direction, and not its size. The other quantities are unchecked. No measured shift was compared for Mo. No measured shift was compared for Pb.", "limits": "There is no silicon channel, gate metal or fixed charge, and the layer was put at the interface by hand. The potentials have no explicit long-range electrostatics. PET-MAD's energies favour large dipoles more than r²SCAN's do, so it probably exaggerates differences between layers. The slab's free faces can set its gap. The melt's height is fixed by an assumed volume for each oxide, which the added thickness mostly repeats.", "note": "This is one small glass. Its step scatters from glass to glass by 0.6 to 1.2 V, depending on the layer, so only the mean of many is a prediction. A state's shares are as the DFT code divides it among the atoms, and another division would give other shares.", "zero_of_the_shifts": "The blank only adds HfO₂ to HfO₂, which should shift nothing, yet its vacuum step lies 0.26 ± 0.05 V from that of the stack with no layer, for an unknown cause. So the zero of these shifts is unsure by about that much, and those from the blank were mostly more negative than the measured ones.", "threshold_shift_of_all_cells_V": {"mean": -0.467, "standard_error": 0.072, "cells": 124, "mean_from_the_stack_with_no_layer": -0.209}, "r2SCAN": {"vacuum_step_hafnia_less_silica_eV": -0.069, "slab_gap_eV": 2.012, "highest_filled_state_shares": {"O": 0.96, "Si": 0.0, "Hf": 0.04, "Mo": 0.0, "Pb": 0.0}, "lowest_empty_state_shares": {"O": 0.39, "Si": 0.03, "Hf": 0.0, "Mo": 0.57, "Pb": 0.01}, "threshold_shift_V": -1.524, "largest_force_left_eV_per_angstrom": 0.297, "dopants": {"Mo": {"effective_coordination_number": 4.13, "oxygen_bond_angstrom": 1.797, "share_of_its_oxygens_on_Si": 0.11, "share_of_its_oxygens_on_Hf": 0.59}, "Pb": {"effective_coordination_number": 3.92, "oxygen_bond_angstrom": 2.42, "share_of_its_oxygens_on_Si": 0.22, "share_of_its_oxygens_on_Hf": 0.11}}, "Si_O_Si_bridges": 46, "oxygens_on_one_Si": 4, "O_O_bonds": 0}, "structure_from_the_learned_potentials": {"cell_angstrom": [10.5, 10.5, 30.0], "elements": "O O O Si O Si O Si O O O Si Si O Si O Si O O Si O O O Si Si O O O Si Si O Si O Si O Si O Si O Si O O Si O Si O O O O Si O O O O O O O O O O Si O Si O Si O O O O O Si O O O O O Hf O Hf Hf Hf Hf O O O O Hf O O Hf O O Hf O O Hf O O Hf O O O Hf O O O O Hf O Hf Hf O O O Hf O Hf O Hf O Hf O O Hf O O O O O O O O O O Hf Hf O Hf O Hf O O Hf O O Mo O O O O Mo O Pb O O O O Mo Mo Mo Mo O O O Pb O O O O O O O", "tags": "0001011001011100000101101101110001101010100110110100101011000011010100011111211122112121222222122211211121212212221112121112222121121121221221121111111111111111111111111111", "positions_angstrom": [[5.747, 2.725, 7.371], [1.735, 3.892, 5.402], [0.318, 4.396, 7.548], [6.455, 2.883, 8.8], [6.294, 5.914, 7.231], [5.036, 3.778, 11.341], [1.366, 4.067, 10.066], [0.259, 4.372, 5.921], [9.318, 0.576, 5.14], [7.895, 5.91, 11.902], [5.131, 6.697, 5.135], [1.073, 7.23, 11.664], [0.593, 5.03, 8.991], [0.408, 1.19, 12.218], [8.843, 1.992, 5.8], [10.344, 5.91, 5.518], [7.461, 5.685, 8.333], [9.013, 8.357, 5.78], [1.593, 8.544, 7.504], [6.351, 9.323, 10.881], [6.5, 4.325, 5.18], [5.638, 9.08, 9.469], [1.45, 8.352, 12.773], [5.953, 2.95, 5.782], [1.708, 7.838, 8.972], [6.228, 7.926, 11.703], [3.918, 0.04, 8.367], [9.727, 5.464, 9.813], [9.309, 5.376, 11.397], [4.264, 8.976, 8.678], [9.634, 3.344, 5.311], [9.035, 6.769, 5.982], [1.346, 0.962, 8.173], [2.084, 4.45, 11.489], [5.781, 2.738, 12.333], [6.416, 5.857, 5.601], [0.722, 8.016, 10.272], [2.049, 9.017, 6.022], [7.176, 1.553, 9.37], [10.226, 0.905, 8.203], [6.949, 6.503, 9.617], [4.352, 7.884, 7.474], [3.193, 3.701, 6.13], [1.585, 6.264, 8.661], [6.566, 6.428, 11.185], [0.735, 9.336, 5.164], [3.105, 8.349, 9.621], [5.423, 5.343, 11.522], [9.304, 1.963, 7.369], [6.528, 1.311, 12.576], [8.743, 6.346, 7.555], [9.842, 10.011, 7.477], [1.203, 3.87, 12.755], [4.4, 3.028, 5.217], [7.883, 9.728, 10.496], [3.531, 5.275, 6.611], [5.296, 3.328, 9.821], [3.466, 3.671, 11.62], [7.236, 1.981, 5.465], [2.794, 10.474, 6.129], [9.833, 9.723, 5.877], [7.792, 6.409, 5.027], [8.243, 0.804, 10.346], [8.05, 1.395, 11.881], [3.943, 6.858, 6.237], [9.721, 0.979, 9.739], [7.516, 4.09, 8.65], [10.314, 6.363, 12.195], [2.828, 7.73, 5.424], [3.059, 2.506, 7.252], [2.815, 0.906, 7.482], [5.777, 0.082, 11.752], [3.871, 7.859, 19.359], [0.696, 5.22, 18.958], [9.322, 7.941, 21.347], [9.859, 0.15, 16.95], [0.537, 5.583, 24.543], [5.76, 7.977, 21.348], [9.418, 3.873, 19.236], [0.541, 1.428, 20.856], [2.288, 8.247, 23.438], [7.536, 5.584, 24.543], [6.966, 0.218, 19.23], [4.149, 5.309, 19.197], [7.537, 6.836, 22.959], [4.537, 5.46, 16.217], [9.286, 8.247, 23.441], [5.109, 8.766, 17.335], [7.534, 4.112, 23.155], [5.783, 2.996, 23.445], [0.535, 9.362, 23.155], [9.285, 4.436, 24.97], [7.538, 0.331, 24.549], [7.534, 1.585, 22.967], [5.064, 1.165, 17.023], [0.536, 0.33, 24.549], [5.791, 9.684, 24.97], [2.286, 4.434, 24.973], [0.566, 6.701, 17.373], [2.36, 2.798, 21.284], [7.539, 9.364, 23.152], [2.256, 0.236, 20.958], [7.521, 6.98, 20.874], [5.964, 5.492, 21.011], [5.781, 1.628, 24.921], [9.069, 5.657, 20.3], [2.284, 6.876, 24.911], [0.478, 6.68, 20.764], [5.786, 6.879, 24.913], [4.035, 5.583, 24.541], [2.42, 4.062, 19.506], [4.033, 4.11, 23.153], [9.284, 9.682, 24.973], [9.288, 1.626, 24.921], [2.42, 9.242, 19.616], [7.649, 8.068, 19.076], [5.791, 3.956, 19.753], [2.284, 1.624, 24.924], [8.697, 9.782, 18.512], [5.784, 4.438, 24.967], [3.973, 1.499, 20.842], [2.272, 5.52, 20.955], [0.874, 7.876, 19.156], [2.284, 2.993, 23.448], [0.536, 6.835, 22.958], [4.036, 6.836, 22.958], [2.289, 9.681, 24.968], [4.348, 10.461, 19.432], [9.288, 6.877, 24.915], [6.461, 6.022, 18.355], [2.616, 3.897, 17.385], [0.536, 1.583, 22.966], [9.92, 0.209, 19.779], [1.747, 0.036, 18.177], [9.284, 2.995, 23.447], [4.111, 6.643, 20.925], [4.033, 1.584, 22.966], [5.789, 8.247, 23.439], [7.173, 7.164, 15.986], [4.038, 0.331, 24.548], [4.041, 9.363, 23.154], [9.681, 2.943, 21.027], [4.529, 6.799, 17.71], [0.536, 4.11, 23.156], [2.589, 6.795, 17.236], [10.299, 2.645, 12.816], [9.27, 3.787, 11.732], [2.235, 6.078, 11.535], [9.117, 5.498, 17.378], [1.578, 1.656, 15.991], [2.788, 4.868, 15.92], [6.553, 0.994, 14.139], [8.358, 10.33, 14.982], [4.097, 2.79, 19.317], [7.33, 10.091, 16.924], [3.216, 9.51, 14.828], [5.628, 2.681, 21.303], [2.138, 8.184, 14.503], [0.652, 1.358, 17.414], [7.891, 6.808, 17.481], [5.66, 10.354, 18.006], [7.519, 3.51, 19.005], [1.018, 5.389, 15.83], [9.39, 8.035, 17.415], [3.929, 1.388, 14.96], [2.249, 8.037, 21.335], [2.988, 6.682, 14.488], [3.098, 3.702, 14.672], [0.846, 8.157, 15.689], [9.915, 2.715, 17.549], [1.141, 2.403, 19.154], [9.604, 2.297, 14.344]]}, "structure_after_r2SCAN": {"cell_angstrom": [10.5, 10.5, 30.0], "elements": "O O O Si O Si O Si O O O Si Si O Si O Si O O Si O O O Si Si O O O Si Si O Si O Si O Si O Si O Si O O Si O Si O O O O Si O O O O O O O O O O Si O Si O Si O O O O O Si O O O O O Hf O Hf Hf Hf Hf O O O O Hf O O Hf O O Hf O O Hf O O Hf O O O Hf O O O O Hf O Hf Hf O O O Hf O Hf O Hf O Hf O O Hf O O O O O O O O O O Hf Hf O Hf O Hf O O Hf O O Mo O O O O Mo O Pb O O O O Mo Mo Mo Mo O O O Pb O O O O O O O", "tags": "0001011001011100000101101101110001101010100110110100101011000011010100011111211122112121222222122211211121212212221112121112222121121121221221121111111111111111111111111111", "positions_angstrom": [[5.747, 2.725, 7.371], [1.735, 3.892, 5.402], [0.318, 4.396, 7.548], [6.506, 2.836, 8.788], [6.294, 5.914, 7.231], [5.152, 3.71, 11.421], [1.424, 4.14, 10.103], [0.259, 4.372, 5.921], [9.318, 0.576, 5.14], [8.062, 6.174, 11.898], [5.131, 6.697, 5.135], [1.234, 7.349, 11.676], [0.622, 5.049, 8.996], [0.404, 1.398, 12.265], [8.843, 1.992, 5.8], [10.344, 5.91, 5.518], [7.461, 5.685, 8.333], [9.013, 8.357, 5.78], [1.593, 8.544, 7.504], [6.363, 9.309, 10.879], [6.5, 4.325, 5.18], [5.665, 9.105, 9.449], [1.654, 8.526, 12.682], [5.953, 2.95, 5.782], [1.729, 7.848, 8.97], [6.165, 7.907, 11.668], [3.918, 0.04, 8.367], [9.78, 5.497, 9.845], [9.44, 5.527, 11.453], [4.285, 8.982, 8.676], [9.634, 3.344, 5.311], [9.035, 6.769, 5.982], [1.346, 0.962, 8.173], [2.223, 4.574, 11.476], [5.735, 2.637, 12.494], [6.416, 5.857, 5.601], [0.757, 8.045, 10.263], [2.049, 9.017, 6.022], [7.237, 1.459, 9.204], [10.226, 0.905, 8.203], [6.953, 6.48, 9.624], [4.352, 7.884, 7.474], [3.193, 3.701, 6.13], [1.602, 6.279, 8.629], [6.648, 6.436, 11.212], [0.735, 9.336, 5.164], [3.133, 8.345, 9.614], [5.675, 5.225, 11.618], [9.304, 1.963, 7.369], [6.614, 1.247, 12.591], [8.743, 6.346, 7.555], [9.842, 10.011, 7.477], [1.427, 4.053, 12.822], [4.4, 3.028, 5.217], [7.904, 9.706, 10.505], [3.531, 5.275, 6.611], [5.442, 3.192, 9.928], [3.567, 3.741, 11.546], [7.236, 1.981, 5.465], [2.794, 10.474, 6.129], [9.833, 9.723, 5.877], [7.792, 6.409, 5.027], [8.248, 0.782, 10.291], [8.013, 1.496, 11.737], [3.943, 6.858, 6.237], [9.749, 0.955, 9.739], [7.516, 4.09, 8.65], [10.504, 6.455, 12.234], [2.828, 7.73, 5.424], [3.059, 2.506, 7.252], [2.815, 0.906, 7.482], [5.818, 0.057, 11.767], [4.879, 8.691, 19.229], [1.694, 6.04, 18.841], [10.362, 8.837, 21.208], [10.804, 0.862, 16.963], [1.586, 6.449, 24.444], [6.8, 8.825, 21.243], [10.446, 4.704, 19.201], [1.572, 2.28, 20.772], [3.337, 9.114, 23.339], [8.584, 6.45, 24.444], [7.984, 0.959, 19.196], [5.156, 6.146, 19.061], [8.586, 7.702, 22.86], [5.439, 6.347, 15.968], [10.335, 9.113, 23.342], [5.979, 9.628, 17.163], [8.583, 4.978, 23.056], [6.832, 3.862, 23.346], [1.584, 10.228, 23.056], [10.333, 5.302, 24.871], [8.586, 1.198, 24.45], [8.583, 2.452, 22.868], [6.16, 1.998, 17.032], [1.585, 1.197, 24.45], [6.84, 10.55, 24.871], [3.335, 5.3, 24.874], [1.54, 7.5, 17.295], [3.388, 3.652, 21.171], [8.588, 10.231, 23.053], [3.273, 1.093, 20.857], [8.575, 7.817, 20.798], [7.023, 6.365, 20.789], [6.83, 2.494, 24.822], [10.137, 6.5, 20.258], [3.333, 7.742, 24.812], [1.526, 7.543, 20.677], [6.835, 7.745, 24.814], [5.084, 6.45, 24.442], [3.432, 4.897, 19.386], [5.081, 4.977, 23.054], [10.333, 10.549, 24.874], [10.336, 2.492, 24.822], [3.446, 10.106, 19.513], [8.568, 8.745, 18.932], [6.791, 4.785, 19.604], [3.332, 2.49, 24.825], [9.698, 10.514, 18.524], [6.832, 5.304, 24.868], [4.998, 2.348, 20.756], [3.304, 6.37, 20.822], [1.921, 8.716, 19.053], [3.333, 3.86, 23.349], [1.584, 7.701, 22.859], [5.085, 7.702, 22.859], [3.337, 10.548, 24.869], [5.374, 11.265, 19.39], [10.337, 7.743, 24.816], [7.381, 6.79, 17.913], [3.616, 4.692, 17.22], [1.585, 2.45, 22.867], [10.967, 1.04, 19.687], [2.789, 0.94, 18.073], [10.333, 3.862, 23.348], [5.158, 7.507, 20.81], [5.082, 2.451, 22.867], [6.838, 9.114, 23.34], [8.387, 8.092, 15.705], [5.087, 1.197, 24.449], [5.089, 10.23, 23.056], [10.685, 3.775, 20.979], [5.458, 7.635, 17.55], [1.585, 4.977, 23.057], [3.533, 7.537, 17.139], [10.49, 2.885, 12.937], [9.356, 3.967, 11.916], [2.4, 6.197, 11.49], [10.098, 6.285, 17.236], [2.287, 2.474, 15.841], [3.726, 5.683, 15.759], [6.901, 0.919, 14.114], [8.902, 10.534, 14.859], [5.088, 3.601, 19.196], [8.313, 10.746, 16.93], [3.606, 10.456, 14.053], [6.641, 3.56, 21.182], [2.77, 8.938, 14.17], [1.502, 2.135, 17.358], [8.887, 7.593, 17.276], [6.665, 11.131, 17.953], [8.545, 4.403, 18.92], [1.965, 6.218, 15.679], [10.394, 8.812, 17.4], [4.533, 2.158, 15.117], [3.301, 8.9, 21.23], [3.881, 7.631, 14.288], [3.979, 4.491, 14.5], [1.794, 8.969, 15.623], [10.78, 3.475, 17.509], [2.067, 3.291, 19.062], [9.847, 2.551, 14.481]]}, "run_times": ["melt and quench of 2 cells with the learned potential PET-MAD, 64 runs (172 atoms): 2,298 to 9,386 s each on 4 vCPUs (AMD EPYC, Intel Xeon).", "r²SCAN relaxation, 128 runs (172 atoms): 112 to 1,208 s each on 16 vCPUs (AMD EPYC, Intel Xeon).", "HSE06 single point, 4 runs (172 atoms): 526 to 946 s each on 16 vCPUs (AMD EPYC, Intel Xeon)."]}